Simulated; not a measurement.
{"film": "amorphous HfSiO₄", "guest": "Ga", "method": "Plane-wave PAW DFT in our DFT code, at Γ, in fixed periodic cells with one added atom of the guest. Many starts were proposed by a learned potential, and r²SCAN found every structure here, with a cutoff of 330 eV, coarse grids and a held total spin. Energies are single points at those structures, with a free spin and the program's search for lower electronic states, in r²SCAN, r²SCAN+rVV10 and PBEsol at 570 eV, and in HSE06 and DD-PBE0 at 510 eV. (The cutoffs are smooth, and the program's warnings quote their upper ends, 10% higher.) Another method may prefer another site, spin or path than r²SCAN's. DD-PBE0 is PBE0 with 1/ε∞ of exact exchange, here 0.33. A full shell with a wide gap was tested for a magnetic state only in r²SCAN. There is no spin–orbit coupling, and no thermal or zero-point term. A cell's highest filled and lowest empty Kohn–Sham levels are given where they lie at the guest, shifted for its images, which can put them outside the gap.", "cells": "The film is modelled by 6 periodic cells, with no surface, which were chosen from 8 for a low energy, a wide gap and few dangling bonds. First the learned potential PET-MAD-S 1.6 quenched them from the melt at a median rate of about 70 K/ps, with springs to keep hot anions from pairing. r²SCAN, in an earlier build of our DFT code, then aged each by keeping whichever of over 100 local disturbances lowered it, and r²SCAN+rVV10 relaxed it to zero stress. This record uses 3 of them.", "check_against_measurements": "We found no measured energy of solution or charge level to check these against. Ten ions' bonds in silica, two silicate glasses and As₂Se₃ were a mean of 3.7% from those in X-ray absorption, and mostly too long, which missed our mark of 3%. The measured ions have compensating charges nearby, which these lack, and six are in a glass of another composition.", "known_errors": "Cells scatter by a median 0.14 eV, and in 10 trials another seed's first search moved the stablest energy by a mean of 0.15 eV (each about 6% of a typical one), and at worst by 0.65 eV. In cells four times as large, 9 energies at charge +1 moved by a mean of 0.02 eV (about 1%), 16 at +2 by 0.10 eV (2%), and 10 at higher charges by 0.25 eV (5%), and at worst by 0.53 eV. About a tenth of charged sites have a potential that is centred away from the guest, and can be further off. VASP's r²SCAN, at the same structures, differed from 21 energies of solution by a mean of 0.04 eV (1.5%). A search twice as hard found a site over 0.1 eV lower for 16 of 81 charges, and ended that much higher for 3. Real films have rarer and deeper sites, and other defects, than a few small cells do, and their density may differ.", "film_alone": {"atoms_in_a_cell": {"Hf": 18, "O": 72, "Si": 18}, "density_g_per_cm3": 5.52, "r²SCAN_permittivity_at_Γ_as_a_median_of_three_cells": {"static": 8.7, "optical": 3.03}, "gap_at_Γ_eV": {"r²SCAN": 4.81, "r²SCAN+rVV10": 4.77, "PBEsol": 4.25, "HSE06": 5.96, "DD-PBE0": 7.52}}, "definitions": "An energy of solution is that of moving one atom from its own crystal (orthorhombic (α) Ga, relaxed in each semilocal method on a dense mesh), or from the vacuum, to the lowest site found in a cell. Any electrons go to or from the middle of that method's gap. A real contact sets another Fermi level, and each eV higher adds the charge × 1 eV, so a negative energy needn't mean that the metal dissolves. A charge is the whole cell's, and needn't be the guest's oxidation state. Its images are corrected by Kumagai and Oba's scheme. Charges from 0 to +3 were tried. A learned potential relaxed over 100 starts in a cell, in its voids and its bonds, and at each charge r²SCAN relaxed the lowest few and some others. In cell 1 r²SCAN also started from low sites found there for Hf, La and Ir. In cell 2 r²SCAN also started from low sites found there for Al, Pt and In. In cell 3 r²SCAN also started from low sites found there for Ni, Ag and Sn. The guest replaces no atom, so a slow reaction with the film could end lower. A charge has values only if r²SCAN leaves no loose electron, hole or spin in the film in at least half of the cells, though the film's own bonds may take up or give a pair of electrons. A level under 0 or over the gap lies in a band. Two of the film's atoms count as bonded up to 0.33 Å over their covalent radii's sum, unless both are Si, Ge, B or P and they share two or more N, O or C neighbours. A bond is listed as broken or made only if their distance also changes by over 0.5 Å, and a metal's contacts with metals, Si or Ge aren't listed.", "stablest_charge_at_mid-gap": {"r²SCAN": "+1", "r²SCAN+rVV10": "+1", "PBEsol": "+1", "HSE06": "+3", "DD-PBE0": "+3"}, "its_mean_energy_of_solution_eV": {"from_its_crystal": {"r²SCAN": 0.03, "r²SCAN+rVV10": -0.12, "PBEsol": 0.04}, "from_the_free_atom": {"r²SCAN": -2.81, "r²SCAN+rVV10": -3.15, "PBEsol": -3.02, "HSE06": -2.85, "DD-PBE0": -3.32}}, "references'_moments_μB": {"the_free_atom": 1.0}, "mean_charge_levels_over_the_valence_edge_eV": {"r²SCAN": {"+3/+1": 2.2, "+1/0": 4.02}, "r²SCAN+rVV10": {"+3/+1": 2.2, "+1/0": 4.0}, "PBEsol": {"+3/+1": 1.88, "+1/0": 3.75}, "HSE06": {"+3/+1": 3.02, "+1/0": 4.89}, "DD-PBE0": {"+3/+1": 3.96, "+1/0": 5.8}}, "methods_agree_on": {"the_stablest_charge": false, "the_sign_from_its_crystal": false, "the_sign_from_the_free_atom": true}, "by_charge": {"0": {"mean_from_its_crystal_eV": {"r²SCAN": 1.65, "r²SCAN+rVV10": 1.5, "PBEsol": 1.67}, "mean_from_the_free_atom_eV": {"r²SCAN": -1.19, "r²SCAN+rVV10": -1.54, "PBEsol": -1.39, "HSE06": -0.87, "DD-PBE0": -0.87}, "r²SCAN_lowest_sites": {"cell 1": {"from_its_crystal_eV": 1.7, "film's_bonds_changed": "none", "neighbours_Å": "none (the nearest is O at 2.52)", "guest's_Bader_charge_e": 0.88, "cell's_moment_μB": 1.0, "atoms_within_3.6_Å_of_the_guest_xyz": "O 2.20 0.13 1.22; O -0.15 1.83 1.83; O 0.29 -0.87 2.66; O 1.41 -1.82 -1.73; O -0.47 -0.58 -2.79; O -2.26 -0.99 1.55; O 2.41 1.50 -0.94; O 1.65 -2.71 0.81; Si 1.80 -0.32 2.76; Si 3.07 1.34 0.55; Si -1.50 2.71 1.52; O -1.65 3.10 -0.04"}, "cell 2": {"from_its_crystal_eV": 1.82, "film's_bonds_changed": {"broken": {"Hf–O": 4}, "made": {"Hf–O": 2}}, "neighbours_Å": "O 2.29, O 2.42, Hf 3.09", "guest's_Bader_charge_e": 0.48, "cell's_moment_μB": 1.0, "guest's_Hirshfeld_moment_μB": 0.36, "highest_filled_level": {"over_the_film's_valence_edge_eV": 2.83, "share_on_the_guest": 0.38}, "lowest_empty_level": {"over_the_film's_valence_edge_eV": 4.23, "share_on_the_guest": 0.35}, "atoms_within_3.6_Å_of_the_guest_xyz": "O -0.15 -1.78 1.44; O 1.48 -1.73 -0.81; O -1.74 1.41 -1.43; O -1.30 1.36 2.09; Hf 0.01 -3.03 -0.08; Hf -2.39 -0.58 -1.86; O 2.69 1.54 0.77; O 1.18 2.93 -0.72; O 1.80 -0.03 2.71; Si 1.49 -2.17 -2.35; Si 2.28 1.42 2.33"}, "cell 3": {"from_its_crystal_eV": 1.44, "film's_bonds_changed": {"broken": {"Hf–O": 1}}, "neighbours_Å": "O 2.13, Hf 2.95", "guest's_Bader_charge_e": 0.44, "cell's_moment_μB": 1.0, "guest's_Hirshfeld_moment_μB": 0.38, "highest_filled_level": {"over_the_film's_valence_edge_eV": 3.46, "share_on_the_guest": 0.41}, "lowest_empty_level": {"over_the_film's_valence_edge_eV": 4.83, "share_on_the_guest": 0.31}, "atoms_within_3.6_Å_of_the_guest_xyz": "O -0.19 1.24 1.72; O 0.87 -1.95 1.38; O -1.78 2.29 -0.53; Hf -2.30 -1.62 -0.89; O -1.60 -1.36 2.14; Si -0.60 -2.55 1.71; O 2.51 1.84 0.55; O 0.40 2.76 -1.80; O -2.98 0.81 1.32; O 2.31 -0.03 -2.52; O -1.15 -2.03 -2.53; Hf 1.38 2.46 1.98; O -2.86 -0.15 -2.01; O -1.15 -3.33 0.40"}}}, "+1": {"mean_from_its_crystal_eV": {"r²SCAN": 0.03, "r²SCAN+rVV10": -0.12, "PBEsol": 0.04}, "mean_from_the_free_atom_eV": {"r²SCAN": -2.81, "r²SCAN+rVV10": -3.15, "PBEsol": -3.02, "HSE06": -2.78, "DD-PBE0": -2.91}, "r²SCAN_lowest_sites": {"cell 1": {"from_its_crystal_eV": 0.06, "charge_correction_in_that_eV": 0.24, "film's_bonds_changed": "none", "neighbours_Å": "none (the nearest is O at 2.49)", "guest's_Bader_charge_e": 0.89, "cell's_moment_μB": 0, "atoms_within_3.6_Å_of_the_guest_xyz": "O -0.45 -0.66 -2.35; O 1.40 -1.87 -1.28; O 2.37 1.36 -0.48; O 2.23 0.00 1.70; O -0.17 1.80 2.25; O -2.29 -1.21 2.03; Si 0.78 -1.67 -2.79; O -1.75 2.84 0.30; O 0.29 -0.98 3.19; Si 3.05 1.23 1.01; O 1.64 -2.81 1.25; O -2.39 1.12 -2.37; Si -1.53 2.61 1.88"}, "cell 2": {"from_its_crystal_eV": 0.21, "charge_correction_in_that_eV": 0.22, "film's_bonds_changed": "none", "neighbours_Å": "O 2.06, O 2.40", "guest's_Bader_charge_e": 0.82, "cell's_moment_μB": 0, "highest_filled_level": {"over_the_film's_valence_edge_eV": 0.12, "share_on_the_guest": 0.57}, "atoms_within_3.6_Å_of_the_guest_xyz": "O -1.52 0.22 -1.36; O 1.57 -0.21 -1.80; O 2.29 1.78 -0.24; Si 2.79 0.35 -0.88; O 3.04 -0.62 0.40; O 1.49 -2.72 0.50; O -1.18 2.18 2.18; Si -1.64 -0.07 -2.96; O -3.28 0.40 0.95; Hf -3.41 -0.51 -0.74; O -0.36 -1.00 -3.42; Hf -2.35 0.64 2.64"}, "cell 3": {"from_its_crystal_eV": -0.16, "charge_correction_in_that_eV": 0.18, "film's_bonds_changed": {"broken": {"Hf–O": 1}}, "neighbours_Å": "O 2.01, O 2.21, O 2.39, Hf 3.14", "guest's_Bader_charge_e": 0.84, "cell's_moment_μB": 0, "highest_filled_level": {"over_the_film's_valence_edge_eV": 0.48, "share_on_the_guest": 0.5}, "atoms_within_3.6_Å_of_the_guest_xyz": "O -0.51 1.11 1.60; O 1.79 1.24 0.41; O 0.62 -1.95 1.24; O -1.96 -1.52 1.31; Si -0.82 -2.68 1.41; Hf -2.48 -1.69 -0.92; O 0.08 2.53 -1.87; Hf 1.00 2.43 1.87; O 2.00 -0.10 -2.61; O -2.33 2.24 -0.88; Si 3.36 0.84 0.16; O 3.42 -0.64 -0.47; O -3.29 0.79 1.14"}}}, "+2": {"mean_from_its_crystal_eV": {"r²SCAN": 0.81, "r²SCAN+rVV10": 0.64, "PBEsol": 0.93}, "mean_from_the_free_atom_eV": {"r²SCAN": -2.03, "r²SCAN+rVV10": -2.39, "PBEsol": -2.13, "HSE06": -2.14, "DD-PBE0": -2.42}, "r²SCAN_lowest_sites": {"cell 1": {"from_its_crystal_eV": 0.64, "charge_correction_in_that_eV": 0.69, "film's_bonds_changed": {"broken": {"Hf–O": 1}, "made": {"Hf–O": 2}}, "neighbours_Å": "O 1.90, O 2.01, O 2.24, O 2.40", "guest's_Bader_charge_e": 1.42, "cell's_moment_μB": 1.0, "guest's_Hirshfeld_moment_μB": 0.57, "highest_filled_level": {"over_the_film's_valence_edge_eV": 1.07, "share_on_the_guest": 0.52}, "lowest_empty_level": {"over_the_film's_valence_edge_eV": 2.73, "share_on_the_guest": 0.51}, "atoms_within_3.6_Å_of_the_guest_xyz": "O 1.48 -1.17 -0.28; O 0.52 1.83 -0.63; O -0.06 0.42 2.20; O -0.63 -0.64 -2.22; Si 2.90 -0.52 -1.05; O -0.14 -2.82 1.52; Si -0.04 3.21 0.10; O 2.34 0.60 -2.12; Si -1.85 0.38 -2.62; Si -1.11 1.73 2.52; O -2.91 0.38 -1.42; O -0.44 2.89 1.62; Si 1.18 -0.10 3.18; O -1.16 1.82 -2.65; O -3.10 -1.44 0.48; O 2.12 -1.28 2.49; Hf 1.77 -2.86 1.05; O 3.51 -0.04 0.44; Hf 1.00 2.00 -2.80"}, "cell 2": {"from_its_crystal_eV": 0.98, "charge_correction_in_that_eV": 0.64, "film's_bonds_changed": {"broken": {"Hf–O": 1}}, "neighbours_Å": "O 1.94, O 1.98, O 2.06", "guest's_Bader_charge_e": 1.41, "cell's_moment_μB": 1.0, "guest's_Hirshfeld_moment_μB": 0.61, "highest_filled_level": {"over_the_film's_valence_edge_eV": 0.48, "share_on_the_guest": 0.54}, "lowest_empty_level": {"over_the_film's_valence_edge_eV": 2.24, "share_on_the_guest": 0.55}, "atoms_within_3.6_Å_of_the_guest_xyz": "O -1.46 -0.88 -0.94; O -0.26 -1.44 1.33; O 1.11 -1.45 -0.95; Hf -0.46 -2.76 -0.20; O -1.87 1.77 -1.15; O -1.53 1.54 1.96; O 2.44 1.72 0.71; O 1.59 0.16 2.65; Si 1.05 -1.94 -2.49; Hf -3.00 0.13 -1.58; O 1.02 3.18 -0.78; Si 2.05 1.62 2.28; Hf 0.46 -1.38 3.24"}, "cell 3": {"from_its_crystal_eV": 0.79, "charge_correction_in_that_eV": 0.79, "film's_bonds_changed": {"broken": {"Hf–O": 2}, "made": {"Hf–O": 1}}, "neighbours_Å": "O 1.88, O 1.94, O 1.96", "guest's_Bader_charge_e": 1.42, "cell's_moment_μB": 1.0, "guest's_Hirshfeld_moment_μB": 0.55, "highest_filled_level": {"over_the_film's_valence_edge_eV": 0.85, "share_on_the_guest": 0.53}, "lowest_empty_level": {"over_the_film's_valence_edge_eV": 2.63, "share_on_the_guest": 0.5}, "atoms_within_3.6_Å_of_the_guest_xyz": "O 1.09 -0.36 -1.49; O 0.91 0.84 1.50; O -0.61 -1.71 0.73; Si -1.94 -1.50 1.69; O -0.91 2.98 0.45; Si 2.74 -0.55 -1.56; O -2.85 1.66 -0.70; O -1.72 -0.47 2.90; Si 1.80 0.47 2.86; O -3.20 -0.93 0.86; O -1.29 0.94 -3.10; Hf 0.24 2.86 2.01; O 3.47 0.51 -0.61; Si -2.44 2.53 0.60"}}}, "+3": {"mean_from_its_crystal_eV": {"r²SCAN": 0.45, "r²SCAN+rVV10": 0.26, "PBEsol": 0.53}, "mean_from_the_free_atom_eV": {"r²SCAN": -2.39, "r²SCAN+rVV10": -2.77, "PBEsol": -2.54, "HSE06": -2.85, "DD-PBE0": -3.32}, "r²SCAN_lowest_sites": {"cell 1": {"from_its_crystal_eV": -0.02, "charge_correction_in_that_eV": 1.23, "film's_bonds_changed": {"broken": {"Hf–O": 4}, "made": {"Hf–O": 5}}, "neighbours_Å": "O 1.80, O 1.85, O 1.88, O 2.01, O 2.26", "guest's_Bader_charge_e": 1.97, "cell's_moment_μB": 0, "atoms_within_3.6_Å_of_the_guest_xyz": "O 0.62 1.61 -0.54; O -1.27 -0.96 0.93; O 1.57 -0.93 0.43; O -0.20 -0.40 -1.96; O 0.43 0.93 2.01; Si -1.32 -2.52 0.31; Hf 1.31 1.08 -2.49; Si 1.68 -2.55 0.03; O 0.18 -3.11 0.33; Hf 1.30 2.60 1.25; Hf -1.28 0.13 2.95; Si -1.28 -1.59 -2.48; O -1.86 -2.34 -1.18; Hf 2.21 -0.40 2.44"}, "cell 2": {"from_its_crystal_eV": 0.31, "charge_correction_in_that_eV": 1.08, "film's_bonds_changed": {"broken": {"Hf–O": 6, "Si–O": 4}, "made": {"Hf–O": 7, "Si–O": 4}}, "neighbours_Å": "O 1.81, O 1.83, O 1.87, O 1.89", "guest's_Bader_charge_e": 2.02, "cell's_moment_μB": 0, "atoms_within_3.6_Å_of_the_guest_xyz": "O 0.05 -1.49 -1.03; O 1.58 0.38 0.85; O -0.49 1.49 -1.01; O -1.25 -0.04 1.42; Si -1.19 1.25 2.47; O -0.58 2.49 1.68; O -2.29 -2.18 0.16; Si 1.00 -2.70 -1.41; O 2.20 1.88 -1.70; Hf 3.16 1.24 -0.06; O -3.34 1.03 -0.01; Hf -3.26 -0.69 1.05; Hf 0.44 2.26 -2.66; Hf -2.34 2.57 -0.83"}, "cell 3": {"from_its_crystal_eV": 1.05, "charge_correction_in_that_eV": 1.7, "film's_bonds_changed": {"made": {"Hf–O": 1}}, "neighbours_Å": "O 1.88, O 1.94, O 1.96, O 2.02, O 2.16", "guest's_Bader_charge_e": 2.01, "cell's_moment_μB": 0, "lowest_empty_level": {"over_the_film's_valence_edge_eV": 3.28, "share_on_the_guest": 0.25}, "atoms_within_3.6_Å_of_the_guest_xyz": "O 0.72 -1.23 -1.23; O -1.66 -0.95 -0.28; O 0.85 1.60 0.73; O -0.44 1.31 -1.47; O 0.32 -1.43 1.58; Hf -0.94 -2.40 -1.77; Si -3.17 -0.43 0.14; Si 2.50 1.70 1.09; Hf -0.04 3.19 -0.57; Hf 0.10 0.46 -3.22; O 2.04 0.69 -2.49; O 2.95 0.19 1.49; O -3.03 0.95 0.95; Si 1.40 -2.69 1.72"}}}}, "doubts": ["Some of these results are doubtful; see the notes after them."], "notes_on_the_results": {"doubts": ["At charge 0 in cell 1, in r²SCAN, r²SCAN+rVV10, PBEsol, HSE06 and DD-PBE0, an electron lies in the film, away from the guest."]}, "run_times": ["the guest's starting places, by geometry alone, 3 runs: 5 to 7 s each on 4 vCPUs (AMD EPYC 9755).", "relaxations with a learned potential, and not DFT, 24 runs (109 atoms): 6 to 17 s each on one shared H100.", "relaxations at each charge, in r²SCAN at the searches' cutoff, in our DFT code, 3 runs (109 atoms): 78 to 109 s each on one H100.", "relaxations at each charge, in r²SCAN at the searches' cutoff, in our DFT code, 12 runs (109 atoms): 221 to 846 s each on 4 vCPUs (AMD EPYC 9755).", "single points in r²SCAN, then r²SCAN+rVV10, then PBEsol, with the search for lower states, in our DFT code, 15 runs (108 to 109 atoms): 154 to 386 s each on 8 vCPUs (AMD EPYC, AMD EPYC 9755).", "single points in HSE06, then DD-PBE0, with the search for lower states, in our DFT code, 3 runs (108 atoms): 18 to 23 s each on one H200.", "relaxations of the film with the guest taken out, in r²SCAN at the searches' cutoff, in our DFT code, 4 runs (108 atoms): 218 to 635 s each on 4 vCPUs (AMD EPYC 9755).", "single points in r²SCAN, with the search for lower states, in our DFT code, 2 runs (108 atoms): 110 to 249 s each on 8 vCPUs (AMD EPYC 9755).", "single points in HSE06, then DD-PBE0, with the search for lower states, in our DFT code, 12 runs (109 atoms): 17 to 36 s each on one H100.", "the free atom in r²SCAN, in our DFT code (1 atoms): 166 s on 8 vCPUs (AMD EPYC).", "the free atom in r²SCAN+rVV10, in our DFT code (1 atoms): 173 s on 8 vCPUs (AMD EPYC).", "the free atom in PBEsol, in our DFT code (1 atoms): 154 s on 8 vCPUs (AMD EPYC).", "the free atom in HSE06, in our DFT code (1 atoms): 164 s on 8 vCPUs (AMD EPYC).", "the free atom in DD-PBE0, in our DFT code (1 atoms): 373 s on 8 vCPUs (AMD EPYC 9755).", "the guest's own crystal, relaxed in r²SCAN, in our DFT code (4 atoms): 36 s on 8 vCPUs (AMD EPYC).", "the guest's own crystal, relaxed in r²SCAN+rVV10, in our DFT code (4 atoms): 31 s on 8 vCPUs (AMD EPYC).", "the guest's own crystal, relaxed in PBEsol, in our DFT code (4 atoms): 22 s on 8 vCPUs (AMD EPYC)."]}